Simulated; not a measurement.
{"formula": "Y6BiSe5", "space_group": "C2/m", "property": "electric field gradients and quadrupole couplings", "method": {"name": "r²SCAN+rVV10", "program": "dft", "known_error": "In our tests on 74 crystals, 83 quadrupole couplings of various elements lay typically 10% from the measured ones, and within 25% four times in five, though small ones can be far off."}, "notes": ["Spin–orbit coupling is left out, which can move the gradients at and beside Bi. In our tests it moved some heavy elements' by next to nothing, and Bi's in Bi₂Se₃ by over half."], "caution": "Some of these results are doubtful; see the notes after them.", "values": {"sites": null}, "structure": {"cell": {"a": 7.136, "b": 12.372, "c": 7.174, "beta": 109.49}, "sites": [["Y", "4i", 0.2608, 0, 0.7395], ["Y", "8j", 0.2379, 0.3273, 0.7338], ["Bi", "2a", 0, 0, 0], ["Se", "2d", 0, 0.5, 0.5], ["Se", "4g", 0, 0.332, 0], ["Se", "4h", 0, 0.1603, 0.5]], "relaxed_in": "r²SCAN+rVV10", "starting_structure": "a calculated one from the Alexandria database"}, "ground_state": {"method": "r²SCAN+rVV10", "program": "dft", "energy_above_hull_meV_per_atom": 17, "magnetic_order": "none"}, "notes_on_the_results": {"notes": ["The gradients are for atoms at rest. Vzz is the tensor's principal value of largest size, in 10²¹ V/m², and η its asymmetry. C_Q is the size of eQVzz/h, for ²⁰⁹Bi, which has spin 9/2 and Q = −422 mb (arXiv:2503.19488). A site's number counts its element's sites in the structure's order. None is given as a value, since a gradient at Bi didn't settle.", "The gradient at Bi didn't settle, since its Vzz of about −1.03 changes by 0.41 on a coarser mesh of k-points.", "Vzz at other sites: Y1 −2.98, Y2 −2.65, Se1 +3.47, Se2 +2.06, Se3 +1.94.", "At another element's site that isn't called unsure, a coarser mesh of k-points may change the gradient by up to a quarter, or by 0.04 × 10²¹ V/m² where it is small."]}, "run_times": {"this_property": ["r²SCAN+rVV10 single point with electric field gradients, 2 runs (12 atoms, 800 eV cutoff): 34 s (288 k-points) and 93 s (9×9×9 k-mesh) on 16 vCPUs (AMD EPYC)."]}}